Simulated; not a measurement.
{"formula": "Mn5Si3", "space_group": "P6_3/mcm", "property": "shifts of the vibrations at Γ with pressure", "method": {"name": "harmonic modes at Γ, from force constants by displacements in r²SCAN, in cells with 2% less and more volume, with the shape and atoms relaxed, in the same magnetic order", "program": "The DFT code, with our own scripts for the modes and their slopes", "known_error": "In our only test on a metal, Sb, the slope was nearly twice the measured one, while in 14 insulators without moments, half of 62 measured slopes, all under 10 cm⁻¹ per GPa, were met within 0.4."}, "notes": ["A Grüneisen parameter is −d ln ν/d ln V, and a slope is that times the frequency over the bulk modulus, both at zero pressure and 0 K.", "In our tests, two codes' Grüneisen parameters differed by up to 0.15 for lines above 170 cm⁻¹, and mostly by up to 0.4 for those from 90 to 150, and none under 90 was compared. For a line near 90 cm⁻¹ that pressure softens fast, they were −5.9 and −4.4.", "The k-points can move a metal's low modes far: in our tests a denser mesh raised one by half in one metal, and made a large imaginary one real in another.", "The remaining notes are on the crystal's structure and ground state.", "r²SCAN can give a metal moments that are too large, or that the real one lacks, and can choose the wrong order.", "r²SCAN's large moments on Mn made several metals' volumes over 5% too large in our tests."], "caution": "Some of these results are doubtful; see the notes after them.", "values": {"highest_mode_slope_cm-1_per_GPa": 5.0, "highest_mode_gruneisen_parameter": 1.69, "least_gruneisen_parameter_of_modes_from_50_cm-1": 0.9, "modes": [{"frequency_cm-1": 100, "symmetry": "E1g", "allowed_in": "Raman", "gruneisen_parameter": 1.2, "slope_cm-1_per_GPa": 0.8, "kinetic_energy_and_motion": "Mn 79%, Si 21%"}, {"frequency_cm-1": 141, "symmetry": "E2u", "allowed_in": "neither Raman nor infrared", "gruneisen_parameter": 1.7, "slope_cm-1_per_GPa": 1.6, "kinetic_energy_and_motion": "Mn 90%"}, {"frequency_cm-1": 145, "symmetry": "B2g", "allowed_in": "neither Raman nor infrared", "gruneisen_parameter": 1.8, "slope_cm-1_per_GPa": 1.8, "kinetic_energy_and_motion": "Mn 85%, Si 15%"}, {"frequency_cm-1": 161, "symmetry": "E2g", "allowed_in": "Raman", "gruneisen_parameter": 0.9, "slope_cm-1_per_GPa": 1.0, "kinetic_energy_and_motion": "Mn 93%"}, {"frequency_cm-1": 161, "symmetry": "A2u", "allowed_in": "infrared", "gruneisen_parameter": 2.0, "slope_cm-1_per_GPa": 2.2, "kinetic_energy_and_motion": "Mn 93%"}, {"frequency_cm-1": 169, "symmetry": "B1u", "allowed_in": "neither Raman nor infrared", "gruneisen_parameter": 1.4, "slope_cm-1_per_GPa": 1.6, "kinetic_energy_and_motion": "Mn 85%"}, {"frequency_cm-1": 186, "symmetry": "A2g", "allowed_in": "neither Raman nor infrared", "gruneisen_parameter": 1.29, "slope_cm-1_per_GPa": 1.6, "kinetic_energy_and_motion": "Mn 83%, Si 17%"}, {"frequency_cm-1": 187, "symmetry": "A1g", "allowed_in": "Raman", "gruneisen_parameter": 1.5, "slope_cm-1_per_GPa": 1.9, "kinetic_energy_and_motion": "Mn 88%"}, {"frequency_cm-1": 188, "symmetry": "B1g", "allowed_in": "neither Raman nor infrared", "gruneisen_parameter": 1.54, "slope_cm-1_per_GPa": 1.9, "kinetic_energy_and_motion": "Mn 100%"}, {"frequency_cm-1": 191, "symmetry": "E1u", "allowed_in": "infrared", "gruneisen_parameter": 1.25, "slope_cm-1_per_GPa": 1.6, "kinetic_energy_and_motion": "Mn 90%"}, {"frequency_cm-1": 201, "symmetry": "E1g", "allowed_in": "Raman", "gruneisen_parameter": 1.36, "slope_cm-1_per_GPa": 1.8, "kinetic_energy_and_motion": "Mn 77%, Si 23%"}, {"frequency_cm-1": 204, "symmetry": "E2g", "allowed_in": "Raman", "gruneisen_parameter": 1.31, "slope_cm-1_per_GPa": 1.8, "kinetic_energy_and_motion": "Mn 87%"}, {"frequency_cm-1": 207, "symmetry": "B2u", "allowed_in": "neither Raman nor infrared", "gruneisen_parameter": 1.79, "slope_cm-1_per_GPa": 2.5, "kinetic_energy_and_motion": "Mn 85%, Si 15%"}, {"frequency_cm-1": 222, "symmetry": "E2u", "allowed_in": "neither Raman nor infrared", "gruneisen_parameter": 1.52, "slope_cm-1_per_GPa": 2.3, "kinetic_energy_and_motion": "Mn 96%"}, {"frequency_cm-1": 228, "symmetry": "E1u", "allowed_in": "infrared", "gruneisen_parameter": 1.72, "slope_cm-1_per_GPa": 2.6, "kinetic_energy_and_motion": "Mn 94%"}, {"frequency_cm-1": 246, "symmetry": "B2g", "allowed_in": "neither Raman nor infrared", "gruneisen_parameter": 1.71, "slope_cm-1_per_GPa": 2.8, "kinetic_energy_and_motion": "Si 85%, Mn 15%; stretches Mn–Si"}, {"frequency_cm-1": 248, "symmetry": "E2g", "allowed_in": "Raman", "gruneisen_parameter": 1.5, "slope_cm-1_per_GPa": 2.5, "kinetic_energy_and_motion": "Mn 95%"}, {"frequency_cm-1": 274, "symmetry": "E2u", "allowed_in": "neither Raman nor infrared", "gruneisen_parameter": 1.6, "slope_cm-1_per_GPa": 2.9, "kinetic_energy_and_motion": "Si 86%; stretches Mn–Si"}, {"frequency_cm-1": 281, "symmetry": "A2u", "allowed_in": "infrared", "gruneisen_parameter": 1.7, "slope_cm-1_per_GPa": 3.2, "kinetic_energy_and_motion": "Si 70%, Mn 30%; stretches Mn–Si"}, {"frequency_cm-1": 320, "symmetry": "E1g", "allowed_in": "Raman", "gruneisen_parameter": 1.74, "slope_cm-1_per_GPa": 3.7, "kinetic_energy_and_motion": "Si 56%, Mn 44%; stretches Mn–Si"}, {"frequency_cm-1": 344, "symmetry": "A2g", "allowed_in": "neither Raman nor infrared", "gruneisen_parameter": 1.08, "slope_cm-1_per_GPa": 2.5, "kinetic_energy_and_motion": "Mn 68%, Si 32%"}, {"frequency_cm-1": 355, "symmetry": "B1u", "allowed_in": "neither Raman nor infrared", "gruneisen_parameter": 1.1, "slope_cm-1_per_GPa": 2.6, "kinetic_energy_and_motion": "Si 62%, Mn 38%; stretches Mn–Si"}, {"frequency_cm-1": 371, "symmetry": "A1g", "allowed_in": "Raman", "gruneisen_parameter": 1.3, "slope_cm-1_per_GPa": 3.2, "kinetic_energy_and_motion": "Si 88%; stretches Mn–Si"}, {"frequency_cm-1": 378, "symmetry": "E1u", "allowed_in": "infrared", "gruneisen_parameter": 1.33, "slope_cm-1_per_GPa": 3.4, "kinetic_energy_and_motion": "Si 82%, Mn 18%; stretches Mn–Si"}, {"frequency_cm-1": 386, "symmetry": "E2g", "allowed_in": "Raman", "gruneisen_parameter": 1.5, "slope_cm-1_per_GPa": 3.9, "kinetic_energy_and_motion": "Si 84%, Mn 16%; stretches Mn–Si"}, {"frequency_cm-1": 399, "symmetry": "E2g", "allowed_in": "Raman", "gruneisen_parameter": 1.51, "slope_cm-1_per_GPa": 4.0, "kinetic_energy_and_motion": "Si 90%; stretches Mn–Si"}, {"frequency_cm-1": 405, "symmetry": "B2u", "allowed_in": "neither Raman nor infrared", "gruneisen_parameter": 1.82, "slope_cm-1_per_GPa": 4.9, "kinetic_energy_and_motion": "Si 85%, Mn 15%; stretches Mn–Si"}, {"frequency_cm-1": 409, "symmetry": "B1u", "allowed_in": "neither Raman nor infrared", "gruneisen_parameter": 1.17, "slope_cm-1_per_GPa": 3.2, "kinetic_energy_and_motion": "Mn 77%, Si 23%"}, {"frequency_cm-1": 411, "symmetry": "E1u", "allowed_in": "infrared", "gruneisen_parameter": 1.7, "slope_cm-1_per_GPa": 4.7, "kinetic_energy_and_motion": "Si 79%, Mn 21%; stretches Mn–Si"}, {"frequency_cm-1": 444, "symmetry": "A2g", "allowed_in": "neither Raman nor infrared", "gruneisen_parameter": 1.69, "slope_cm-1_per_GPa": 5.0, "kinetic_energy_and_motion": "Si 51%, Mn 49%; stretches Mn–Si"}], "bulk_modulus_GPa": 149, "percent_change_of_axes_for_1_percent_of_volume": {"a": 0.32, "c": 0.36}}, "structure": {"cell": {"a": 6.961, "c": 4.822}, "sites": [["Mn", "4d", "1/3", "2/3", 0], ["Mn", "6g", 0.2429, 0, 0.25], ["Si", "6g", 0.5999, 0, 0.25]], "relaxed_in": "r²SCAN", "starting_structure": "a measured one from the Crystallography Open Database"}, "ground_state": {"method": "r²SCAN", "program": "dft", "energy_above_hull_meV_per_atom": 0, "magnetic_order": "ferromagnetic"}, "notes_on_the_results": {"notes": ["If it's really a metal, free electrons largely hide the infrared lines.", "A separate calculation of its harmonic spectrum, by frozen waves, found no imaginary mode at its own wavevectors."]}, "run_times": {"this_property": ["r²SCAN relaxation in a fixed cell, 5 runs (16 atoms, 490 k-points, spin-polarised): from 25 s (2 steps) to 37 s (4 steps) on 16 vCPUs (AMD EPYC), summing to 2.6 min.", "r²SCAN finite-difference Γ-point phonons with their ground state, 3 runs (16 atoms, 490 k-points, spin-polarised): 8.2 to 10 min each on 16 vCPUs (AMD EPYC), summing to 27 min.", "Together these used 8.0 vCPU-hours."]}}